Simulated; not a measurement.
{"series": "Core levels of the products of the adsorption of SnCl4 on Si(100)", "what_changes": "how the surface is ended", "about": "These values are gathered from the members' own records, and the series may have further members that aren't given here. A pair of members is compared in the methods that have both. The methods disagree on it if two put it in opposite orders, each by more than any stated margin, and it's otherwise too close to tell if one is within that margin. Signs are counted likewise. A percentage is null where the mean size is within the margin. Agreement between methods doesn't show that they're right.", "quantities": [{"quantity": "Sn 3d5/2 binding energy from the clean face's vacuum level, in eV", "methods_and_checks": ["Plane-wave PAW DFT in VASP 6.6.1, as the difference of total energies with and without a core hole, corrected on a surface for the hole's periodic images. Each functional takes the same structure, which r²SCAN+rVV10 in our DFT code relaxed, mostly from a learned potential's proposal. Each element's binding energies are tied to one measured line, so the functionals' agreement on their size shows little, and it's their changes between members that test them. The runs have a frozen core, and on our test molecules r²SCAN's 2p shifts of Al, Si, P and S were on average 6 to 7% larger than all-electron PySCF's, by up to 0.6 eV, and some metals' were off by as large a share or more. A small shift whose initial- and final-state parts nearly cancel can be off by a larger one. A member with unlike atoms of an element gives the sort that its note names. Unless the quantity names an element, that atom can be of another element from one member to the next, as the one that binds comes first. Outside metals each face has its own zero, its vacuum level, so a change of binding energy between faces includes that of their potentials, and spectra wouldn't show it as it stands. Members can differ in their site and coverage, and their own records have the known errors."], "members": [{"member": "bare Si(100), with buckled dimers (p(2×2))", "note": "3d5/2 of Sn in Cl2Sn, bonded to 2 Cl, and to Si of the surface; its own record has a doubt; its sort is unchecked against measurements. Its energy was slow to settle, probably as electrons drifted into a level that the hole pulls down, so every functional's value may include some or all of that transfer.", "r²SCAN": 491.81, "HSE06": 491.98, "PBEsol": 491.53}, {"member": "Si(100)-(2×1), with one H on each dimer atom", "note": "3d5/2 of Sn in Cl3Sn, bonded to 3 Cl, and to Si of the surface; its sort is unchecked against measurements", "r²SCAN": 491.6, "HSE06": 491.68, "PBEsol": 491.33}, {"member": "Si(100)-(2×1), with one OH and one H on each dimer, and every OH on the same side of the row", "note": "3d5/2 of Sn in Cl3Sn, bonded to 3 Cl, and to Si of the surface; its own record has a doubt; its sort is unchecked against measurements. Its energy was slow to settle, probably as electrons drifted into a level that the hole pulls down, so every functional's value may include some or all of that transfer.", "r²SCAN": 491.6, "HSE06": 491.72, "PBEsol": 491.31}], "agreement": {"margin": 0.1, "all methods": {"on_each_member's_sign": {"agree": 3, "disagree": 0}, "on_each_pair's_order": {"agree": 2, "disagree": 0, "too_close_to_tell": 1}}, "HSE06 against r²SCAN": {"on_each_member's_sign": {"agree": 3, "disagree": 0}, "on_each_pair's_order": {"agree": 2, "disagree": 0, "too_close_to_tell": 1}, "mean_difference": 0.123, "mean_absolute_difference_as_percent_of_the_mean_size": 0.0, "mean_absolute_difference_in_changes_between_members_as_percent_of_their_mean_size": 42.9}, "PBEsol against r²SCAN": {"on_each_member's_sign": {"agree": 3, "disagree": 0}, "on_each_pair's_order": {"agree": 2, "disagree": 0, "too_close_to_tell": 1}, "mean_difference": -0.28, "mean_absolute_difference_as_percent_of_the_mean_size": 0.1, "mean_absolute_difference_in_changes_between_members_as_percent_of_their_mean_size": 9.5}}}, {"quantity": "shift from free SnCl4's Sn bonded to 4 Cl, in eV", "methods_and_checks": ["Plane-wave PAW DFT in VASP 6.6.1, as the difference of total energies with and without a core hole, corrected on a surface for the hole's periodic images. Each functional takes the same structure, which r²SCAN+rVV10 in our DFT code relaxed, mostly from a learned potential's proposal. Each element's binding energies are tied to one measured line, so the functionals' agreement on their size shows little, and it's their changes between members that test them. The runs have a frozen core, and on our test molecules r²SCAN's 2p shifts of Al, Si, P and S were on average 6 to 7% larger than all-electron PySCF's, by up to 0.6 eV, and some metals' were off by as large a share or more. A small shift whose initial- and final-state parts nearly cancel can be off by a larger one. A member with unlike atoms of an element gives the sort that its note names. Unless the quantity names an element, that atom can be of another element from one member to the next, as the one that binds comes first. Outside metals each face has its own zero, its vacuum level, so a change of binding energy between faces includes that of their potentials, and spectra wouldn't show it as it stands. Members can differ in their site and coverage, and their own records have the known errors."], "members": [{"member": "bare Si(100), with buckled dimers (p(2×2))", "note": "3d5/2 of Sn in Cl2Sn, bonded to 2 Cl, and to Si of the surface; counted from free SnCl4's Sn bonded to 4 Cl; its own record has a doubt; its sort is unchecked against measurements. Its energy was slow to settle, probably as electrons drifted into a level that the hole pulls down, so every functional's value may include some or all of that transfer.", "r²SCAN": -3.19, "HSE06": -3.08, "PBEsol": -3.19}, {"member": "Si(100)-(2×1), with one H on each dimer atom", "note": "3d5/2 of Sn in Cl3Sn, bonded to 3 Cl, and to Si of the surface; counted from free SnCl4's Sn bonded to 4 Cl; its sort is unchecked against measurements", "r²SCAN": -3.39, "HSE06": -3.38, "PBEsol": -3.39}, {"member": "Si(100)-(2×1), with one OH and one H on each dimer, and every OH on the same side of the row", "note": "3d5/2 of Sn in Cl3Sn, bonded to 3 Cl, and to Si of the surface; counted from free SnCl4's Sn bonded to 4 Cl; its own record has a doubt; its sort is unchecked against measurements. Its energy was slow to settle, probably as electrons drifted into a level that the hole pulls down, so every functional's value may include some or all of that transfer.", "r²SCAN": -3.4, "HSE06": -3.34, "PBEsol": -3.41}], "agreement": {"margin": 0.1, "all methods": {"on_each_member's_sign": {"agree": 3, "disagree": 0}, "on_each_pair's_order": {"agree": 2, "disagree": 0, "too_close_to_tell": 1}}, "HSE06 against r²SCAN": {"on_each_member's_sign": {"agree": 3, "disagree": 0}, "on_each_pair's_order": {"agree": 2, "disagree": 0, "too_close_to_tell": 1}, "mean_difference": 0.06, "mean_absolute_difference_as_percent_of_the_mean_size": 1.8, "mean_absolute_difference_in_changes_between_members_as_percent_of_their_mean_size": 47.6}, "PBEsol against r²SCAN": {"on_each_member's_sign": {"agree": 3, "disagree": 0}, "on_each_pair's_order": {"agree": 2, "disagree": 0, "too_close_to_tell": 1}, "mean_difference": -0.00333, "mean_absolute_difference_as_percent_of_the_mean_size": 0.1, "mean_absolute_difference_in_changes_between_members_as_percent_of_their_mean_size": 4.8}}}, {"quantity": "Cl 2p3/2 binding energy from the clean face's vacuum level, in eV", "methods_and_checks": ["Plane-wave PAW DFT in VASP 6.6.1, as the difference of total energies with and without a core hole, corrected on a surface for the hole's periodic images. Each functional takes the same structure, which r²SCAN+rVV10 in our DFT code relaxed, mostly from a learned potential's proposal. Each element's binding energies are tied to one measured line, so the functionals' agreement on their size shows little, and it's their changes between members that test them. The runs have a frozen core, and on our test molecules r²SCAN's 2p shifts of Al, Si, P and S were on average 6 to 7% larger than all-electron PySCF's, by up to 0.6 eV, and some metals' were off by as large a share or more. A small shift whose initial- and final-state parts nearly cancel can be off by a larger one. A member with unlike atoms of an element gives the sort that its note names. Unless the quantity names an element, that atom can be of another element from one member to the next, as the one that binds comes first. Outside metals each face has its own zero, its vacuum level, so a change of binding energy between faces includes that of their potentials, and spectra wouldn't show it as it stands. Members can differ in their site and coverage, and their own records have the known errors."], "members": [{"member": "bare Si(100), with buckled dimers (p(2×2))", "note": "2p3/2 of Cl in Cl2Sn, bonded to Sn, and to Si of the surface; its own record has a doubt; its sort is unchecked against measurements", "r²SCAN": 204.27, "HSE06": 204.2, "PBEsol": 204.18}, {"member": "Si(100)-(2×1), with one H on each dimer atom", "note": "2p3/2 of Cl, bonded to Si of the surface; its sort is unchecked against measurements", "r²SCAN": 203.82, "HSE06": 203.77, "PBEsol": 203.77}, {"member": "Si(100)-(2×1), with one OH and one H on each dimer, and every OH on the same side of the row", "note": "2p3/2 of Cl, bonded to Si of the surface; its sort is unchecked against measurements", "r²SCAN": 203.72, "HSE06": 203.72, "PBEsol": 203.66}], "agreement": {"margin": 0.1, "all methods": {"on_each_member's_sign": {"agree": 3, "disagree": 0}, "on_each_pair's_order": {"agree": 2, "disagree": 0, "too_close_to_tell": 1}}, "HSE06 against r²SCAN": {"on_each_member's_sign": {"agree": 3, "disagree": 0}, "on_each_pair's_order": {"agree": 2, "disagree": 0, "too_close_to_tell": 1}, "mean_difference": -0.04, "mean_absolute_difference_as_percent_of_the_mean_size": 0.0, "mean_absolute_difference_in_changes_between_members_as_percent_of_their_mean_size": 12.7}, "PBEsol against r²SCAN": {"on_each_member's_sign": {"agree": 3, "disagree": 0}, "on_each_pair's_order": {"agree": 2, "disagree": 0, "too_close_to_tell": 1}, "mean_difference": -0.0667, "mean_absolute_difference_as_percent_of_the_mean_size": 0.0, "mean_absolute_difference_in_changes_between_members_as_percent_of_their_mean_size": 7.3}}}, {"quantity": "shift from free SnCl4's Cl bonded to Sn, in eV", "methods_and_checks": ["Plane-wave PAW DFT in VASP 6.6.1, as the difference of total energies with and without a core hole, corrected on a surface for the hole's periodic images. Each functional takes the same structure, which r²SCAN+rVV10 in our DFT code relaxed, mostly from a learned potential's proposal. Each element's binding energies are tied to one measured line, so the functionals' agreement on their size shows little, and it's their changes between members that test them. The runs have a frozen core, and on our test molecules r²SCAN's 2p shifts of Al, Si, P and S were on average 6 to 7% larger than all-electron PySCF's, by up to 0.6 eV, and some metals' were off by as large a share or more. A small shift whose initial- and final-state parts nearly cancel can be off by a larger one. A member with unlike atoms of an element gives the sort that its note names. Unless the quantity names an element, that atom can be of another element from one member to the next, as the one that binds comes first. Outside metals each face has its own zero, its vacuum level, so a change of binding energy between faces includes that of their potentials, and spectra wouldn't show it as it stands. Members can differ in their site and coverage, and their own records have the known errors."], "members": [{"member": "bare Si(100), with buckled dimers (p(2×2))", "note": "2p3/2 of Cl in Cl2Sn, bonded to Sn, and to Si of the surface; counted from free SnCl4's Cl bonded to Sn; its own record has a doubt; its sort is unchecked against measurements", "r²SCAN": -2.01, "HSE06": -2.08, "PBEsol": -2.08}, {"member": "Si(100)-(2×1), with one H on each dimer atom", "note": "2p3/2 of Cl, bonded to Si of the surface; counted from free SnCl4's Cl bonded to Sn; its sort is unchecked against measurements", "r²SCAN": -2.45, "HSE06": -2.51, "PBEsol": -2.5}, {"member": "Si(100)-(2×1), with one OH and one H on each dimer, and every OH on the same side of the row", "note": "2p3/2 of Cl, bonded to Si of the surface; counted from free SnCl4's Cl bonded to Sn; its sort is unchecked against measurements", "r²SCAN": -2.55, "HSE06": -2.57, "PBEsol": -2.6}], "agreement": {"margin": 0.1, "all methods": {"on_each_member's_sign": {"agree": 3, "disagree": 0}, "on_each_pair's_order": {"agree": 2, "disagree": 0, "too_close_to_tell": 1}}, "HSE06 against r²SCAN": {"on_each_member's_sign": {"agree": 3, "disagree": 0}, "on_each_pair's_order": {"agree": 2, "disagree": 0, "too_close_to_tell": 1}, "mean_difference": -0.05, "mean_absolute_difference_as_percent_of_the_mean_size": 2.1, "mean_absolute_difference_in_changes_between_members_as_percent_of_their_mean_size": 9.3}, "PBEsol against r²SCAN": {"on_each_member's_sign": {"agree": 3, "disagree": 0}, "on_each_pair's_order": {"agree": 2, "disagree": 0, "too_close_to_tell": 1}, "mean_difference": -0.0567, "mean_absolute_difference_as_percent_of_the_mean_size": 2.4, "mean_absolute_difference_in_changes_between_members_as_percent_of_their_mean_size": 3.7}}}, {"quantity": "shift from the substrate's own line, of a surface atom that the species has changed, in eV", "methods_and_checks": ["Plane-wave PAW DFT in VASP 6.6.1, as the difference of total energies with and without a core hole, corrected on a surface for the hole's periodic images. Each functional takes the same structure, which r²SCAN+rVV10 in our DFT code relaxed, mostly from a learned potential's proposal. Each element's binding energies are tied to one measured line, so the functionals' agreement on their size shows little, and it's their changes between members that test them. The runs have a frozen core, and on our test molecules r²SCAN's 2p shifts of Al, Si, P and S were on average 6 to 7% larger than all-electron PySCF's, by up to 0.6 eV, and some metals' were off by as large a share or more. A small shift whose initial- and final-state parts nearly cancel can be off by a larger one. A member with unlike atoms of an element gives the sort that its note names. Unless the quantity names an element, that atom can be of another element from one member to the next, as the one that binds comes first. Outside metals each face has its own zero, its vacuum level, so a change of binding energy between faces includes that of their potentials, and spectra wouldn't show it as it stands. Members can differ in their site and coverage, and their own records have the known errors."], "members": [{"member": "bare Si(100), with buckled dimers (p(2×2))", "note": "2p3/2 of surface Si bonded to 3 Si, and to Cl of the species; its own record has a doubt; its sort is unchecked against measurements", "r²SCAN": 0.88, "HSE06": 0.91, "PBEsol": 0.79}, {"member": "Si(100)-(2×1), with one H on each dimer atom", "note": "2p3/2 of surface Si bonded to H and 2 Si, and to Cl of the species; its sort is unchecked against measurements", "r²SCAN": 1.11, "HSE06": 1.11, "PBEsol": 0.95}, {"member": "Si(100)-(2×1), with one OH and one H on each dimer, and every OH on the same side of the row", "note": "2p3/2 of surface Si bonded to O and 2 Si, and to Cl of the species; its sort is unchecked against measurements", "r²SCAN": 1.79, "HSE06": 1.78, "PBEsol": 1.58}], "agreement": {"margin": 0.1, "all methods": {"on_each_member's_sign": {"agree": 3, "disagree": 0}, "on_each_pair's_order": {"agree": 3, "disagree": 0}}, "HSE06 against r²SCAN": {"on_each_member's_sign": {"agree": 3, "disagree": 0}, "on_each_pair's_order": {"agree": 3, "disagree": 0}, "mean_difference": 0.00667, "mean_absolute_difference_as_percent_of_the_mean_size": 1.1, "mean_absolute_difference_in_changes_between_members_as_percent_of_their_mean_size": 4.4}, "PBEsol against r²SCAN": {"on_each_member's_sign": {"agree": 3, "disagree": 0}, "on_each_pair's_order": {"agree": 3, "disagree": 0}, "mean_difference": -0.153, "mean_absolute_difference_as_percent_of_the_mean_size": 12.2, "mean_absolute_difference_in_changes_between_members_as_percent_of_their_mean_size": 13.2}}}]}